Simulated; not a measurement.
{"step": "SiH2Cl2* → SiHCl2* + H*", "covered_by": "PF3*, 2 in the cell, or 1.8 a nm²", "face": "CoSi₂(111)", "about": "Part of a network of reactions for the thermal atomic layer deposition of CoSi2 on itself. The slab was cut from the crystal at rev-vdW-DF2's lattice (a = 5.349 Å), and is 10.7 Å thick, with its lowest 50% of atoms held and Si outermost. In rev-vdW-DF2 it had the lowest surface energy of 18 endings of 9 low-index faces that aren't polar, each in its smallest cell, at chemical potentials midway between those of the film's equilibria with its two neighbouring solids. In rev-vdW-DF2's tests of this slab with Cl, CO and an adatom, a finer k-mesh than the energies' moved an energy of adsorption by up to 0.02 eV (1.6%), a wider cell (where the site was the same) by 0.01 eV (1.2%), and more held layers by 0.09 eV (7.5%), where the percentages are of those energies' mean size.", "method": "Plane-wave PAW DFT in our DFT code. rev-vdW-DF2 made the structures and vibrations, from starts that learned potentials proposed, and r²SCAN+rVV10, optB88-vdW and RPBE are single points on those structures. optB88-vdW is close kin to rev-vdW-DF2, so their agreement shows little. RPBE has no dispersion, so it binds large fragments too weakly, to the slab and to each other. A star marks what is adsorbed. Energies are electronic, with no zero-point energy unless they say so. PET-MAD ran with D3 dispersion. The slab is Co36Si72, with its lowest 54 atoms held, in a cell of 1.12 nm² by 30 Å, with a dipole correction. Its k-mesh is 2×2 shifted for structures and 3×3 shifted for energies, which are extrapolated from a Gaussian smearing of 0.2 eV. Each energy had a search for lower electronic states. rev-vdW-DF2's also tested for a magnet, and the other methods have spin only where it found one. In a bond or a structure the slab's atoms are marked (s) and the layer's (l), and z is from the slab's highest atom under the layer alone. Atoms count as bonded within 1.22 times the sum of their covalent radii plus 0.1 Å, and hollows of different stacking aren't told apart. Wavenumbers are with the slab held still, so by the reduced mass the stretch of a bond to one of its atoms is too low, by up to about half where that atom is much the lighter. The layer is held still too, so the stretch of a heavy atom's bond to one of its light atoms can be several times too low. The layer's copies are spectators, and whatever the equation names is added to them. Every structure has that same count, which stay whole on the slab but are arranged anew, and its energy is taken against the layer alone, as its own search arranged it, which needn't be the lowest way. What is added can squeeze the spectators into the rest of a small cell, which can cost more than on a wide face at this coverage. Only a metal atom that is added, bare or in a complex, may bond to spectators, and not if one of its ligands is their like. Any other bond to one counts as another species, and so as another step. Whether such a layer would form, or last at a process's temperature, isn't tested here. Each reactant and product is at its lowest found, in a cell of its own with the whole layer. But SiH2Cl2* was sought by landing the free molecule, so a lower form may lie behind a barrier. A path may pass through such a form, and the values still count from the given one.", "the_layer_alone_in_rev-vdW-DF2": {"copies_by_their_bonds": {"P to 1 Co": 2}}, "search": "The learned potential PET-MAD began 18 scans and 40 guesses with the bonds half made, tried tops in 160 further arrangements of the spectators, and refined the lowest. DFT tried 2 of its lowest paths, and a lower one may exist. Moves between sites, of the spectators too, are taken to be faster than the step.", "known_errors": ["Against 15 barriers of small molecules on Ru, Rh, Ir and NiAl, derived from measurements (three are those of functionals that match molecular beams, one of them RPBE), the mean absolute error was 0.41 eV (46% of the mean size) in rev-vdW-DF2, 0.50 (55%) in r²SCAN+rVV10, 0.35 (39%) in optB88-vdW and 0.16 (18%) in RPBE. On average rev-vdW-DF2 put the 7 from the gas 0.56 eV (77%) too low, the 5 splittings on the surface 0.29 eV (31%) too low and the 3 recombinations 0.28 eV (22%) too high. In rev-vdW-DF2, 29 differences between them of over 0.2 eV (0.87 on average) were 58% off, and 86% had the right sign. So rev-vdW-DF2 missed our pass mark (0.2 eV and 25%, with differences under 50% off and 85% right in sign). RPBE met it. Trends between faces are barely tested. No measured case had a halogen, a precursor or a large ligand, or was on Mo or a silicide.", "That check is of clean faces. Among spectators only two values were checked, water's binding among O on Ru and CO's barrier to burning among O on Rh (with 0.44 of a layer, against the measured 0.5), and the mean absolute error was 0.18 eV (20% of the mean size) in rev-vdW-DF2, 0.33 (37%) in r²SCAN+rVV10, 0.18 (21%) in optB88-vdW and 0.27 (30%) in RPBE. These are too few for a pass.", "A lower arrangement may exist. A fragment that is no step's reactant has seldom had such a start.", "Of 161 random states and tops on covered faces, a search twice as long from another seed found one lower by over 0.1 eV for 29 (18%), by 1.12 eV at most, and only a higher one for 25. It found one for 1 of the 2 that had none.", "In 14 random cases with no spin in the narrower cells, VASP's r²SCAN+rVV10 gave the saddles' heights over their two ends within 0.008 eV of this program's on average (1.0% of their mean size), and 0.04 eV at worst."], "outcome": "The top is a saddle that was converged on DFT's forces, with a negative curvature along its mode. DFT relaxations from its two sides gave the structures before and after it. Those could stop at 0.05 eV/Å, so either may be a shelf and no true minimum.", "top_above_the_reactants_eV": {"covered": {"rev-vdW-DF2": 0.59, "r²SCAN+rVV10": 0.5, "optB88-vdW": 0.67, "RPBE": 0.63, "range": "0.17 eV, 28% of their mean size (0.17 eV without RPBE)"}, "clean": {"rev-vdW-DF2": 0.35, "r²SCAN+rVV10": 0.26, "optB88-vdW": 0.4, "RPBE": 0.36}}, "top_above_the_free_molecule_eV": {"covered": {"rev-vdW-DF2": 0.16, "r²SCAN+rVV10": 0.07, "optB88-vdW": 0.13, "RPBE": 0.81, "range": "0.74 eV, 253% of their mean size (0.09 eV without RPBE)", "signs": "agree"}, "clean": {"rev-vdW-DF2": -0.01, "r²SCAN+rVV10": -0.1, "optB88-vdW": -0.04, "RPBE": 0.55}}, "top_above_the_products_eV": {"covered": {"rev-vdW-DF2": 1.45, "r²SCAN+rVV10": 1.69, "optB88-vdW": 1.34, "RPBE": 1.22, "range": "0.47 eV, 33% of their mean size (0.35 eV without RPBE)"}, "clean": {"rev-vdW-DF2": 1.39, "r²SCAN+rVV10": 1.54, "optB88-vdW": 1.28, "RPBE": 1.13}}, "reaction_energy_eV": {"covered": {"rev-vdW-DF2": -0.86, "r²SCAN+rVV10": -1.19, "optB88-vdW": -0.67, "RPBE": -0.59, "range": "0.60 eV, 73% of their mean size (0.52 eV without RPBE)", "signs": "agree"}, "clean": {"rev-vdW-DF2": -1.04, "r²SCAN+rVV10": -1.28, "optB88-vdW": -0.88, "RPBE": -0.76}}, "rise_of_the_top_from_the_clean_face_eV": {"rev-vdW-DF2": 0.17, "r²SCAN+rVV10": 0.17, "optB88-vdW": 0.16, "RPBE": 0.27, "range": "0.11 eV, 57% of their mean size (0.01 eV without RPBE)", "signs": "agree"}, "rates": {"about": "By transition-state theory, at kT/h over the highest in free energy of the top and the two sides, with no tunnelling, diffusion or count of equivalent paths. Where two fragments meet, a constant is per site, and is to be multiplied by both coverages. The adsorbate's atoms vibrate harmonically on a rigid slab, with imaginary modes and those under 50 cm⁻¹ raised to that, which understates the entropy of what is loosely bound. They leave out the layer's own vibrations and the entropy of its arrangements.", "°C": [200, 300, 400], "forward": {"rev-vdW-DF2_zero_point_change_to_the_top_eV": -0.05, "rev-vdW-DF2_prefactor_over_the_top_at_300_°C_per_s": "1.0e+12", "log10_rate_constant_per_s": {"rev-vdW-DF2": [6.2, 7.2, 7.9], "r²SCAN+rVV10": [7.2, 8.0, 8.6], "optB88-vdW": [5.3, 6.5, 7.3], "RPBE": [5.8, 6.9, 7.7], "range": [1.9, 1.5, 1.3], "range_without_RPBE": [1.9, 1.5, 1.3]}}, "backward": {"rev-vdW-DF2_zero_point_change_to_the_top_eV": 0.0, "rev-vdW-DF2_prefactor_over_the_top_at_300_°C_per_s": "1.3e+13", "log10_rate_constant_per_s": {"rev-vdW-DF2": [-2.3, 0.4, 2.3], "r²SCAN+rVV10": [-4.8, -1.7, 0.5], "optB88-vdW": [-1.1, 1.4, 3.1], "RPBE": [0.1, 2.4, 4.0], "range": [4.9, 4.1, 3.5], "range_without_RPBE": [3.7, 3.1, 2.6]}}, "from_the_gas": {"about": "Of an ideal gas that is trapped at every collision, and then either leaves or takes this step, on 15 sites a nm². It assumes a free way to where the path begins, which may be a ready hole in the layer, so the real chance may be orders of magnitude lower.", "collisions_per_site_and_s_at_10_Pa": [8000.0, 7300.0, 6700.0], "log10_chance_per_collision_if_the_way_in_is_free": {"rev-vdW-DF2": [-5.5, -5.1, -4.8], "r²SCAN+rVV10": [-4.5, -4.3, -4.1], "optB88-vdW": [-5.1, -4.8, -4.5], "RPBE": [-12.5, -10.8, -9.6], "range": [8.0, 6.5, 5.5], "range_without_RPBE": [1.0, 0.8, 0.7]}}}, "in_rev-vdW-DF2": {"apart": {"SiH2Cl2*": "it lies clear of the slab", "SiHCl2*": "Si to 1 Co and 2 Si", "H*": "H to 1 Co and 1 Si"}, "along_the_path": {"before": {"eV_against_the_top_on_the_structures_mesh": -0.51, "parting_Si2–H3_Å": 1.48, "bonded": "it lies clear of the slab"}, "top": {"eV_against_the_top_on_the_structures_mesh": 0.0, "parting_Si2–H3_Å": 1.54, "bonded": "no bond to the slab"}, "after": {"eV_against_the_top_on_the_structures_mesh": -0.88, "parting_Si2–H3_Å": 2.13, "bonded": "Si to 1 Co and 2 Si; H to 1 Co and 1 Si"}}, "at_the_top": {"bonds_to_the_slab_Å": "none, and the nearest contact is 1.95 Å", "own_bonds_Å": {"Cl1–Si2": 2.05, "Si2–H3": 1.54, "Si2–H4": 1.48, "Si2–Cl5": 2.05}, "bader_charge_e": -0.02, "bader_charges_e": {"Cl1": -0.73, "Si2": 2.66, "H3": -0.6, "H4": -0.62, "Cl5": -0.73}, "work_function_eV": {"the_layer_alone": 5.28, "with_it": 5.17}, "wavenumbers_cm-1": "60i 12 15 21 56 129 165 486 562 602 654 756 804 1630 2187", "to_the_nearest_spectators_Å": ["Cl1–F(l) 4.03", "Cl1–F(l) 4.33"], "structure_Å": "Cl1 0.00 0.00 3.59; Si2 1.71 -0.73 2.73; H3 1.87 0.02 1.39; H4 1.61 -2.20 2.53; Cl5 3.38 -0.29 3.83; F(l) -2.70 -2.81 2.59; F(l) -3.87 1.68 2.60"}}, "notes": ["On the clean face, the saddle's mode hardly changes the reacting Si–H distance, so it's mainly another motion, such as a turn, a slide or an approach to the slab.", "In RPBE the reactant lies above the free molecule at this structure, so barriers and rates from that state mean little there."], "run_times": ["a search for a fragment's layers with the learned potential PET-MAD (144 atoms): 6,274 s on 16 vCPUs (AMD EPYC).", "anneals by molecular dynamics, and relaxations with a learned potential, and not DFT (116 atoms): 152 s on one shared H100.", "relaxations with a learned potential, and not DFT (116 atoms): 1 s on one shared H100.", "rev-vdW-DF2 relaxation of a slab in our DFT code, 3 runs (116 atoms): 50 to 228 s each on 16 vCPUs (AMD EPYC, Intel Xeon).", "rev-vdW-DF2 single point on a slab in our DFT code, with a search for lower electronic states, 4 runs (116 to 121 atoms): 32 to 1,027 s each on 16 vCPUs (AMD EPYC, Intel Xeon).", "a search for a fragment's poses with the learned potential PET-MAD (113 atoms): 356 s on 16 vCPUs (AMD EPYC).", "a search for a step's saddles with the learned potential PET-MAD, 2 runs (113 to 121 atoms): 1,928 to 4,138 s each on 16 vCPUs (AMD EPYC).", "a search for a fragment's poses among spectators with the learned potential PET-MAD (121 atoms): 364 s on 16 vCPUs (AMD EPYC).", "rev-vdW-DF2 search for a saddle and its ends in our DFT code, with the learned potential PET-MAD choosing the steps (121 atoms): 1,171 s on 16 vCPUs (AMD EPYC).", "r²SCAN+rVV10 single point on a slab in our DFT code, with a search for lower electronic states, 2 runs (116 to 121 atoms): 248 to 388 s each on 16 vCPUs (AMD EPYC).", "optB88-vdW single point on a slab in our DFT code, with a search for lower electronic states, 2 runs (116 to 121 atoms): 57 to 61 s each on 16 vCPUs (AMD EPYC).", "RPBE single point on a slab in our DFT code, with a search for lower electronic states, 2 runs (116 to 121 atoms): 74 to 95 s each on 16 vCPUs (AMD EPYC, Intel Xeon).", "rev-vdW-DF2 force constants of an adsorbate by finite differences in our DFT code (121 atoms): 697 s on 16 vCPUs (Intel Xeon)."]}